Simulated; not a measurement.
{"formula": "Rb6CrP4", "space_group": "P6_3mc", "property": "Bader charges", "method": {"name": "r²SCAN+rVV10, with Bader's analysis of the density", "program": "our DFT code", "known_error": "In our tests on over 100 crystals, our DFT code's and VASP's mean charges of an element differed by 0.01 e in the median, and by about 0.3 e at most, in perchlorates, where our DFT code's match a calculation with all the electrons."}, "notes": ["Sites are numbered by element in the order of the structure's list, and are given only where an element's atoms differ by 0.05 e or more.", "A Bader charge is not an oxidation state: in a salt it's usually smaller, and in an alloy it also counts how the atoms share the space.", "Our own script averages the atoms' charges, and gives any maximum of the density on a bond between two like atoms of a non-metal or metalloid to those atoms.", "The remaining notes are on the crystal's structure and ground state.", "r²SCAN puts the magnetic metals Cr, Fe and Co too low in energy beside many of their compounds, so one that has been made can seem unstable, most of all where that element is among its competing phases."], "caution": "The crystal's structure or ground state is in some doubt; see the notes after the results.", "values": {"mean_charges_e": {"Rb": 0.73, "Cr": 0.95, "P": -1.34}, "charges_of_unlike_sites_e": {"P1": -1.3, "P2": -1.35}, "mean_basin_volumes_Å3": {"Rb": 30.0, "Cr": 11.8, "P": 40.9}}, "structure": {"cell": {"a": 10.174, "c": 8.221}, "sites": [["Rb", "6c", 0.1452, 0.8548, 0], ["Rb", "6c", 0.4665, 0.5335, 0.3127], ["Cr", "2b", "1/3", "2/3", 0.7072], ["P", "2b", "1/3", "2/3", 0.974], ["P", "6c", 0.2136, 0.7864, 0.6218]], "relaxed_in": "r²SCAN+rVV10", "starting_structure": "a guess, made by putting other elements into another crystal's structure, and relaxing or resizing it with learned potentials"}, "ground_state": {"method": "r²SCAN+rVV10", "program": "our DFT code", "energy_above_hull_meV_per_atom": 34, "magnetic_order": "none"}, "notes_on_the_results": {"notes": ["The basins leave out 4% of the cell, where the density is under 0.001 electrons per bohr³.", "The remaining notes are on the crystal's structure and ground state.", "In r²SCAN+rVV10, a gap as narrow as this crystal's is often half the real one, or less."]}, "run_times": {"this_property": ["Our DFT code, r²SCAN+rVV10 single point with Bader charges (22 atoms, 80 k-points): 14 s on 16 vCPUs (AMD EPYC)."]}}